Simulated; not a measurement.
{"formula": "LiCd2(SeO3)2(OH)", "space_group": "P2_1/c", "property": "relaxed structure and formation energy", "method": {"name": "r²SCAN", "program": "dft", "known_error": "On oxides and halides in our tests, it missed measured formation enthalpies by 0.07 eV per atom and volumes by 1% on average. Its competing phases and elements may have used any of our builds. Put on one zero, their energies agreed within 0.13 meV per atom in nine of ten, but about one magnetic run in fifty ended in another state."}, "notes": ["A learned potential took the relaxation's first steps, and DFT finished it. No distortion of lower symmetry was looked for, except any that an order of spins or orbitals brings, so the crystal may be unstable against one.", "The hull is built from a list of measured and predicted phases of these elements, in the same method. Most of those were relaxed by a learned potential and then loosely by DFT, which in a few left the potential's cell as it was.", "A label such as Cd1 counts that element's sites, in the structure's order.", "Our list of phases has no other structure of this formula, so none was compared.", "The gap in r²SCAN is typically 20 to 30% too narrow, by our tests."], "structure": {"cell": {"a": 5.81, "b": 10.278, "c": 11.509, "beta": 90.32}, "sites": [["Li", "4e", 0.127, 0.1895, 0.1393], ["Cd", "4e", 0.1214, 0.6018, 0.1039], ["Cd", "4e", 0.3519, 0.6187, 0.7936], ["H", "4e", 0.3282, 0.0867, 0.4508], ["Se", "4e", 0.12, 0.0893, 0.8452], ["Se", "4e", 0.3984, 0.6661, 0.4972], ["O", "4e", 0.0182, 0.2243, 0.7762], ["O", "4e", 0.1211, 0.0034, 0.168], ["O", "4e", 0.1374, 0.7311, 0.4612], ["O", "4e", 0.2252, 0.0137, 0.4386], ["O", "4e", 0.2941, 0.0176, 0.7435], ["O", "4e", 0.4275, 0.2509, 0.0937], ["O", "4e", 0.4425, 0.747, 0.6252]], "relaxed_in": "r²SCAN", "before_relaxation": {"source": "a measured one from the Crystallography Open Database", "space_group": "P2_1/c", "cell": {"a": 5.818, "b": 10.279, "c": 11.502, "beta": 90.45}, "sites": [["Li", "4e", 0.1285, 0.1882, 0.1394], ["Cd", "4e", 0.1185, 0.6019, 0.1044], ["Cd", "4e", 0.3525, 0.6176, 0.7957], ["H", "4e", 0.324, 0.0789, 0.4548], ["Se", "4e", 0.1214, 0.0889, 0.844], ["Se", "4e", 0.396, 0.6655, 0.4983], ["O", "4e", 0.0223, 0.2247, 0.7761], ["O", "4e", 0.1185, 0.0028, 0.1699], ["O", "4e", 0.1357, 0.7301, 0.4617], ["O", "4e", 0.2254, 0.0147, 0.4397], ["O", "4e", 0.2943, 0.0181, 0.7423], ["O", "4e", 0.4306, 0.2494, 0.0926], ["O", "4e", 0.4405, 0.7457, 0.626]]}}, "values": {"formation_energy_eV_per_atom": -1.274, "energy_above_hull_meV_per_atom": 0, "cohesive_energy_eV_per_atom": 3.66, "band_gap_eV": 4.14, "gap_is_direct": false, "least_direct_gap_eV": 4.19, "density_g_per_cm3": 4.86, "volume_Å3_per_atom": 13.22, "magnetic_order": "none", "dimensions_of_bonding": 3, "is_polar": false, "nearest_neighbours_Å": {"H–O": 0.97, "Se–O": 1.7, "Li–O": 1.92, "Cd–O": 2.25}, "neighbours": {"Li": "4 O at 1.92 to 1.96 Å [LiO₄ tetrahedron, angles 97 to 118°]", "Cd1": "6 O at 2.25 to 2.44 Å [CdO₆ octahedron, angles 65 to 109°]", "Cd2": "7 O at 2.26 to 2.77 Å", "H": "1 O at 0.97 Å, facing 1 O at 2.34 Å (O–H···O 150°)", "Se1 and Se2": "3 O at 1.70 to 1.72 Å [SeO₃ trigonal pyramid]", "O1": "1 Se at 1.70 Å, 1 Li at 1.92 Å and 2 Cd at 2.40 and 2.54 Å", "O2 and O6": "1 Se at 1.70 Å, 1 Li at 1.93 to 1.94 Å and 1 Cd at 2.26 to 2.33 Å", "O3": "1 Se at 1.71 Å, 1 Li at 1.96 Å and 2 Cd at 2.38 and 2.77 Å", "O4": "1 H at 0.97 Å and 3 Cd (1 at 2.26, 1 at 2.28 and 1 at 2.33 Å)", "O5 and O7": "1 Se at 1.71 to 1.72 Å and 2 Cd at 2.25 to 2.44 Å"}, "shortest_distances_of_other_pairs_Å": {"Li–Cd": 3.42, "Cd–Cd": 3.47}, "lowest_mixture_of_other_formulas": [{"formula": "CdSeO3", "space_group": "Pnma", "share_of_atoms": 0.577, "formation_energy_eV_per_atom": -1.119, "structure_is_from": "the Materials Project"}, {"formula": "Li2SeO3", "space_group": "C2/c", "share_of_atoms": 0.231, "formation_energy_eV_per_atom": -1.698, "structure_is_by_analogy": true}, {"formula": "Cd(OH)2", "space_group": "Cm", "share_of_atoms": 0.192, "formation_energy_eV_per_atom": -1.159, "structure_is_from": "the Materials Project"}], "energy_above_that_mixture_meV_per_atom": -14}, "measured": ["Measured at an unlisted temperature: a = 5.818 Å, b = 10.279 Å, c = 11.502 Å and β = 90.45° (Johnston and Harrison, Zeitschrift für anorganische und allgemeine Chemie 628, 1913, 2002; COD 1531671). The relaxed volume is 0.1% smaller. In the measured cell, the relaxed fractional coordinates put every atom within 0.10 Å of its measured place.", "Measured: volume 13.23 Å³/atom (diffraction)."], "notes_on_the_results": {"notes": ["Through its 4 O, Li shares an edge with 1 Cd, and corners with 4 Cd and 4 Se. Through its 6 O, Cd1 shares edges with 3 Cd and 1 Se, and corners with 2 Li, 2 Cd (Cd–O–Cd 112 to 120°) and 2 Se. Through its 7 O, Cd2 shares edges with 1 Li, 2 Cd and 2 Se, and corners with 2 Li, 2 Cd and 2 Se. Through its 3 O, Se1 shares an edge with 1 Cd, and corners with 2 Li and 3 Cd. Through its 3 O, Se2 shares edges with 2 Cd, and corners with 2 Li and 1 Cd.", "The formation energy is relative to bcc Li, hcp Cd, H₂ molecules, trigonal Se and O₂ molecules.", "The relaxed crystal is itself among the listed phases, one from the Materials Project, and the Materials Project or the COD lists a sample in its space group.", "No moments survive from a start with parallel spins.", "The band gap is indirect, from a point near k = (0, 0.33, 0) to a point near k = (0, 0, 0.33). At their nearest, the two edges' k-points lie 0.27 Å⁻¹ apart. The least direct gap lies at a point near k = (0, 0, 0.28). Here k is in the reciprocal axes of the conventional cell."]}, "run_times": {"relaxation_and_ground_state": ["The learned potential PET-MAD, first guess at the structure, which DFT may not use (52 atoms): 16 s on 4 vCPUs (AMD EPYC).", "r²SCAN single point, 2 runs (52 atoms): 21 s (16 k-points, spin-polarised) and 26 s (60 k-points) on 16 vCPUs (AMD EPYC).", "r²SCAN relaxation (52 atoms, 16 k-points, 6 steps): 26 s on 16 vCPUs (AMD EPYC).", "r²SCAN single point with band energies, 3 runs (52 atoms, 16 k-points): from 19 s (bands at 15 k-points) to 31 s (bands at 50 k-points) on 16 vCPUs (AMD EPYC), summing to 72 s.", "Together these used 40 vCPU-minutes."]}}